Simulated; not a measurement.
{"material": "amorphous Ga₇₄Zn₂₆ oxide", "family": "amorphous oxide semiconductors", "design": {"base": "Ga", "second": "Zn", "second_percent": 26, "third": null, "third_percent": 0, "fourth": null, "fourth_percent": 0}, "nominal_atomic_percent": {"Ga": 31.22, "O": 57.81, "Zn": 10.97}, "method": "One cell of this glass, which learned potentials quenched from the melt and DFT then relaxed. One cell's values scatter about the glass's. Springs kept the hot anions from pairing. So fast a quench leaves more disorder than a real glass has, and the composition may really crystallise or unmix. VASP then calculated the cells in r²SCAN+rVV10 at one k-point, without spin. A cell counts as relaxed if no force is over 0.15 eV/Å. A learned potential proposes how the ions follow a strain or a field, and directions in which it slides are pinned. That can leave one cell's modulus a fifth too high. The moduli are Voigt's averages, an upper bound. Neighbours are counted within 1.32 times the cation's usual distance to its three nearest anions, and their means are over the cations. The mean bond length averages each kind of bond's median. The formation energy is from the elements' crystals and molecules, whose runs had their own cutoff and k-meshes, with no correction. The electrons' responses are plain r²SCAN's. The spectrum is of independent electrons on a finer mesh, with the empty bands raised by HSE06's shift. Tauc's line is fitted where α is 30,000 to 200,000 per cm, and no gap is given where it ends well below the cells' lowest transitions. The index is at 633 nm, from ε∞ in a finite field, with that spectrum's dispersion.", "check_against_measurements": {"summary": "Against measurements on dense films and bulk glasses of oxides and oxynitrides, this method's mean error, and its root-mean-square error in a change, were: density 1% low and 5% (45 cases); Young's modulus 18% low and 21% (29 cases); index 1% high and 3% (34 cases); dielectric constant κ 3% low and 37% (76 cases); Tauc gap 13% low and 23% (31 cases, and 1 with no value). Over amorphous materials of all sorts, they were 1% high and 2% for 50 bond lengths, and 1% high and 13% for 53 coordination numbers. No formation energy or thermal conductivity was compared.", "properties": {"density": {"bar": "met", "least_change_taken_as_resolved": "12%"}, "Young's modulus": {"bar": "missed, with an error in a change of 21% (23% among films), against a bar of 11% and 64% for predicting no change", "least_change_taken_as_resolved": "26%"}, "refractive index": {"bar": "missed, with an error in a change of 4.1% among films, against a bar of 3.5% and 19% for predicting no change", "least_change_taken_as_resolved": "7%"}, "dielectric constant κ": {"bar": "missed, with an error in a change of 37% (45% among films), against a bar of 15% and 90% for predicting no change", "least_change_taken_as_resolved": "57%"}, "mean bond length": {"bar": "missed, with an error in a change of 2.7% among films, against a bar of 2% and 22% for predicting no change", "least_change_taken_as_resolved": "4%"}, "mean coordination number": {"bar": "missed, with an error in a change of 13% (15% among films), against a bar of 10% and 69% for predicting no change", "least_change_taken_as_resolved": "17%"}}}, "atoms_in_the_cell": {"Ga": 32, "O": 59, "Zn": 11}, "density_g_per_cm3": 5.394, "youngs_modulus_gpa": 104.717, "mean_coordination": 4.488, "mean_bond_length_angstrom": 1.914, "formation_energy_ev_per_atom": -1.915, "static_dielectric_constant": 12.553, "refractive_index": 1.926, "bulk_modulus_gpa": 91.805, "shear_modulus_gpa": 39.971, "electronic_dielectric_constant": 3.587, "hse06_gap_between_levels_at_gamma_ev": 2.98, "failures": [], "structure_from_the_learned_potential": {"cubic_cell_side_angstrom": 10.658, "positions_angstrom": {"Ga": [[6.385, 6.165, 1.664], [1.249, 5.778, 4.649], [8.888, 3.568, 8.708], [4.516, 4.874, 10.158], [4.331, 2.19, 1.309], [2.823, 1.011, 5.201], [2.5, 7.608, 0.175], [5.772, 1.535, 6.061], [10.094, 2.819, 1.01], [5.189, 6.471, 6.727], [2.277, 6.037, 8.28], [0.907, 2.996, 7.056], [2.252, 10.396, 8.058], [3.685, 3.694, 7.202], [10.468, 5.529, 10.315], [9.451, 5.461, 2.699], [7.998, 0.323, 10.62], [2.724, 8.235, 6.034], [8.388, 10.434, 7.13], [8.46, 9.938, 2.969], [2.165, 4.812, 1.717], [3.327, 10.301, 0.292], [7.609, 7.579, 8.091], [9.645, 5.476, 6.718], [7.372, 1.879, 2.774], [5.826, 8.836, 0.106], [8.561, 2.57, 5.41], [10.634, 0.833, 9.145], [4.953, 10.425, 3.246], [10.476, 0.366, 4.598], [7.212, 3.51, 0.334], [5.243, 9.419, 7.882]], "O": [[10.183, 2.429, 8.228], [4.474, 8.193, 6.676], [0.251, 1.282, 0.339], [6.02, 2.771, 1.653], [5.337, 3.301, 6.345], [3.561, 6.348, 9.694], [9.783, 9.974, 5.986], [8.418, 4.018, 6.687], [6.197, 0.043, 10.455], [8.918, 9.811, 1.091], [6.533, 6.021, 7.916], [6.918, 7.836, 1.185], [5.154, 0.607, 7.542], [6.224, 5.108, 0.118], [3.541, 3.859, 0.866], [7.105, 9.124, 7.018], [8.938, 7.857, 9.317], [6.686, 0.131, 2.765], [10.175, 6.308, 4.18], [1.991, 4.126, 8.306], [7.151, 3.004, 4.243], [10.025, 3.628, 2.68], [4.62, 0.936, 4.718], [7.658, 5.203, 2.58], [9.884, 6.428, 1.175], [8.782, 0.293, 8.942], [10.393, 9.634, 3.305], [8.899, 1.065, 3.689], [0.583, 4.755, 6.098], [9.817, 5.185, 8.581], [8.272, 1.896, 1.033], [5.001, 5.788, 2.762], [3.668, 1.444, 10.376], [7.163, 2.911, 9.159], [6.168, 6.244, 5.223], [7.988, 8.447, 3.88], [7.588, 1.273, 6.33], [1.91, 4.44, 3.504], [2.456, 10.111, 6.204], [3.805, 0.586, 2.061], [1.74, 9.356, 0.514], [0.588, 9.846, 8.578], [1.088, 6.792, 9.714], [1.476, 1.086, 3.964], [3.629, 5.534, 6.921], [9.03, 4.029, 10.642], [0.946, 4.096, 0.421], [2.373, 6.609, 1.713], [2.561, 2.606, 6.137], [4.579, 3.523, 8.892], [1.575, 7.44, 7.248], [10.398, 2.241, 5.531], [9.133, 7.202, 6.746], [2.429, 7.172, 4.586], [4.155, 8.668, 0.818], [1.747, 1.481, 8.421], [4.674, 8.746, 3.803], [3.606, 9.681, 9.035], [6.031, 8.255, 9.084]], "Zn": [[8.784, 7.898, 0.551], [9.48, 8.111, 5.029], [3.708, 7.213, 3.049], [0.75, 2.936, 3.919], [0.32, 10.12, 1.512], [5.329, 1.581, 9.204], [6.544, 4.13, 7.615], [6.265, 4.753, 4.039], [2.216, 2.832, 9.842], [10.633, 8.037, 8.371], [6.294, 7.943, 4.418]]}}, "structure_relaxed_by_dft": {"cubic_cell_side_angstrom": 10.623, "positions_angstrom": {"Ga": [[6.356, 6.152, 1.682], [1.264, 5.749, 4.659], [8.848, 3.567, 8.672], [4.509, 4.888, 10.096], [4.308, 2.201, 1.294], [2.822, 1.01, 5.149], [2.487, 7.605, 0.145], [5.761, 1.539, 6.012], [10.073, 2.822, 1.013], [5.166, 6.437, 6.704], [2.247, 6.018, 8.232], [0.909, 2.966, 7.05], [2.249, 10.353, 8.012], [3.664, 3.682, 7.153], [10.415, 5.532, 10.279], [9.414, 5.434, 2.717], [7.966, 0.339, 10.597], [2.716, 8.214, 5.986], [8.366, 10.381, 7.113], [8.433, 9.886, 2.969], [2.165, 4.811, 1.71], [3.318, 10.282, 0.283], [7.58, 7.537, 8.084], [9.611, 5.466, 6.67], [7.354, 1.867, 2.765], [5.819, 8.818, 0.132], [8.542, 2.55, 5.4], [10.604, 0.814, 9.13], [4.933, 10.381, 3.208], [10.459, 0.352, 4.593], [7.197, 3.535, 0.364], [5.229, 9.392, 7.862]], "O": [[10.144, 2.414, 8.226], [4.46, 8.167, 6.647], [0.281, 1.28, 0.352], [5.997, 2.764, 1.655], [5.314, 3.307, 6.279], [3.557, 6.364, 9.623], [9.775, 9.928, 5.988], [8.379, 3.999, 6.671], [6.162, 0.062, 10.427], [8.905, 9.796, 1.098], [6.498, 5.985, 7.913], [6.908, 7.831, 1.23], [5.115, 0.616, 7.499], [6.212, 5.127, 0.11], [3.533, 3.866, 0.834], [7.064, 9.081, 6.983], [8.908, 7.795, 9.32], [6.668, 0.114, 2.73], [10.12, 6.254, 4.23], [2.0, 4.102, 8.291], [7.109, 2.967, 4.247], [9.989, 3.604, 2.702], [4.615, 0.946, 4.662], [7.624, 5.131, 2.549], [9.876, 6.418, 1.21], [8.748, 0.27, 8.923], [10.374, 9.563, 3.312], [8.876, 1.048, 3.693], [0.602, 4.722, 6.1], [9.793, 5.175, 8.536], [8.266, 1.906, 1.038], [4.956, 5.747, 2.757], [3.666, 1.459, 10.314], [7.138, 2.879, 9.159], [6.164, 6.209, 5.21], [7.963, 8.403, 3.893], [7.567, 1.258, 6.325], [1.925, 4.422, 3.497], [2.436, 10.083, 6.153], [3.771, 0.594, 2.041], [1.723, 9.343, 0.489], [0.586, 9.795, 8.544], [1.077, 6.78, 9.664], [1.472, 1.075, 3.905], [3.588, 5.521, 6.855], [9.005, 4.045, 10.609], [0.94, 4.084, 0.424], [2.358, 6.607, 1.688], [2.549, 2.594, 6.086], [4.616, 3.546, 8.819], [1.544, 7.41, 7.18], [10.382, 2.212, 5.53], [9.101, 7.2, 6.743], [2.395, 7.174, 4.53], [4.143, 8.644, 0.843], [1.748, 1.476, 8.38], [4.644, 8.72, 3.815], [3.593, 9.623, 9.007], [6.021, 8.227, 9.075]], "Zn": [[8.774, 7.879, 0.582], [9.487, 8.089, 5.012], [3.693, 7.211, 3.014], [0.765, 2.927, 3.922], [0.333, 10.093, 1.528], [5.343, 1.592, 9.156], [6.482, 4.095, 7.618], [6.212, 4.706, 4.039], [2.185, 2.82, 9.83], [10.571, 8.004, 8.31], [6.268, 7.946, 4.473]]}}, "run_times": ["melt and quench on the learned potential PET-MAD-S 1.6 (with VASP's single points, to correct its pressure), 6 runs (97 to 102 atoms): 2,151 to 3,195 s each on 16 vCPUs (AMD EPYC, Intel Xeon).", "r²SCAN+rVV10 relaxation in VASP, 6 runs (97 to 102 atoms): 678 to 2,636 s each on 16 vCPUs (AMD EPYC, Intel Xeon).", "r²SCAN response to a field in VASP, 4 runs (97 to 102 atoms): 1,356 to 3,371 s each on 16 vCPUs (AMD EPYC, Intel Xeon).", "r²SCAN+rVV10 force constants in VASP, 4 runs (97 to 102 atoms): 1,301 to 1,741 s each on 16 vCPUs (AMD EPYC, Intel Xeon).", "r²SCAN+rVV10 elastic constants in VASP, 6 runs (97 to 102 atoms): 2,141 to 3,279 s each on 16 vCPUs (AMD EPYC, Intel Xeon).", "HSE06 levels in VASP, 4 runs (97 to 102 atoms): 221 to 534 s each on 16 vCPUs (AMD EPYC, Intel Xeon).", "r²SCAN optical spectrum in VASP, 4 runs (97 to 102 atoms): 1,956 to 2,727 s each on 16 vCPUs (AMD EPYC)."]}